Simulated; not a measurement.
{"formula": "C18H20MnN4O6S2", "space_group": "P-1", "property": "electric field gradients and quadrupole couplings", "method": {"name": "r²SCAN+rVV10", "program": "dft", "known_error": "In our tests on 74 crystals, none a known magnet or with a U, 83 quadrupole couplings lay typically 10% from the measured ones, but small ones can be far off, and in four salts with nearly degenerate d orbitals Fe's Mössbauer splittings were mostly 1.6 to 3 times too large."}, "notes": ["The gradients are for atoms at rest. Vzz is the tensor's principal value of largest size. A coupling is the size of eQVzz/h, for the isotope's tabulated quadrupole moment Q (Stone, IAEA, INDC(NDS)-0833, 2021). A site's number counts its element's sites in the structure's order.", "The gradients are those of the magnetic state, whose order, uneven filling of the orbitals or slight distortion can give a site a gradient or an asymmetry that the structure's symmetry forbids. Where it makes a site's atoms differ, the largest is given. An NQR line leaves out the hyperfine field of that order, which would split it.", "Our tests had no ²H, and no ¹⁴N in a molecule. Where water or a CH₃, NH₃ or NH₄ group turns, a measured coupling is an average, and can be far smaller.", "The remaining notes are on the crystal's structure and ground state.", "Without a U, the gap in r²SCAN+rVV10 of a compound with moments on an open d shell can be several times too narrow.", "r²SCAN+rVV10 can choose the wrong magnetic order, or give one to a crystal that really has none."], "caution": "Some of these results are doubtful; see the notes after them.", "values": {"sites": {"N1": {"Vzz_1e21_V_per_m2": -1.79, "asymmetry": 0.07, "isotope": "14N", "quadrupole_coupling_size_MHz": 0.887, "highest_NQR_line_MHz": 0.68}, "N2": {"Vzz_1e21_V_per_m2": -3.05, "asymmetry": 0.07, "isotope": "14N", "quadrupole_coupling_size_MHz": 1.51, "highest_NQR_line_MHz": 1.16}, "H1": {"Vzz_1e21_V_per_m2": 2.67, "asymmetry": 0.03, "isotope": "2H", "quadrupole_coupling_size_MHz": 0.185, "highest_NQR_line_MHz": 0.14}, "H2": {"Vzz_1e21_V_per_m2": 2.84, "asymmetry": 0.04, "isotope": "2H", "quadrupole_coupling_size_MHz": 0.196, "highest_NQR_line_MHz": 0.149}, "H3": {"Vzz_1e21_V_per_m2": 2.48, "asymmetry": 0.1, "isotope": "2H", "quadrupole_coupling_size_MHz": 0.171, "highest_NQR_line_MHz": 0.133}, "H4": {"Vzz_1e21_V_per_m2": 2.61, "asymmetry": 0.1, "isotope": "2H", "quadrupole_coupling_size_MHz": 0.18, "highest_NQR_line_MHz": 0.14}, "H5": {"Vzz_1e21_V_per_m2": 2.7, "asymmetry": 0.04, "isotope": "2H", "quadrupole_coupling_size_MHz": 0.187, "highest_NQR_line_MHz": 0.142}, "H6": {"Vzz_1e21_V_per_m2": 2.74, "asymmetry": 0.08, "isotope": "2H", "quadrupole_coupling_size_MHz": 0.189, "highest_NQR_line_MHz": 0.146}, "H7": {"Vzz_1e21_V_per_m2": 2.65, "asymmetry": 0.11, "isotope": "2H", "quadrupole_coupling_size_MHz": 0.183, "highest_NQR_line_MHz": 0.142}, "H8": {"Vzz_1e21_V_per_m2": 2.67, "asymmetry": 0.04, "isotope": "2H", "quadrupole_coupling_size_MHz": 0.184, "highest_NQR_line_MHz": 0.14}, "H9": {"Vzz_1e21_V_per_m2": 3.05, "asymmetry": 0.13, "isotope": "2H", "quadrupole_coupling_size_MHz": 0.211, "highest_NQR_line_MHz": 0.165}, "H10": {"Vzz_1e21_V_per_m2": 3.62, "asymmetry": 0.11, "isotope": "2H", "quadrupole_coupling_size_MHz": 0.25, "highest_NQR_line_MHz": 0.194}, "Mn": {"Vzz_1e21_V_per_m2": -2.31, "asymmetry": 0.22, "Vzz_axis": "at 23° to its shortest bond (to O)", "isotope": "55Mn", "quadrupole_coupling_size_MHz": 18.4, "highest_NQR_line_MHz": 5.47}, "C1": {"Vzz_1e21_V_per_m2": 3.55, "asymmetry": 0.22}, "C2": {"Vzz_1e21_V_per_m2": -0.85, "asymmetry": 0.83}, "C3": {"Vzz_1e21_V_per_m2": 3.94, "asymmetry": 0.12}, "C4": {"Vzz_1e21_V_per_m2": 4.23, "asymmetry": 0.31}, "C5": {"Vzz_1e21_V_per_m2": -3.46, "asymmetry": 0.6}, "C6": {"Vzz_1e21_V_per_m2": -3.43, "asymmetry": 0.58}, "C7": {"Vzz_1e21_V_per_m2": 3.36, "asymmetry": 0.21}, "C8": {"Vzz_1e21_V_per_m2": 3.3, "asymmetry": 0.24}, "C9": {"Vzz_1e21_V_per_m2": -3.57, "asymmetry": 0.05}, "O1": {"Vzz_1e21_V_per_m2": -12.1, "asymmetry": 0.72, "isotope": "17O", "quadrupole_coupling_size_MHz": 7.52, "highest_NQR_line_MHz": 2.08}, "O2": {"Vzz_1e21_V_per_m2": -13.1, "asymmetry": 0.78, "isotope": "17O", "quadrupole_coupling_size_MHz": 8.13, "highest_NQR_line_MHz": 2.23}, "O3": {"Vzz_1e21_V_per_m2": -13.0, "asymmetry": 0.4, "isotope": "17O", "quadrupole_coupling_size_MHz": 8.05, "highest_NQR_line_MHz": 2.34}, "S": {"Vzz_1e21_V_per_m2": 20.2, "asymmetry": 0.06, "isotope": "33S", "quadrupole_coupling_size_MHz": 33.9, "highest_NQR_line_MHz": 16.9}}}, "structure": {"cell": {"a": 5.318, "b": 10.135, "c": 10.454, "alpha": 106.54, "beta": 101.18, "gamma": 103.14}, "sites": [["N", "2i", 0.0267, 0.2981, 0.7087], ["N", "2i", 0.3002, 0.0496, 0.1994], ["H", "2i", 0.0927, 0.8916, 0.5602], ["H", "2i", 0.1281, 0.6406, 0.7267], ["H", "2i", 0.1608, 0.1286, 0.737], ["H", "2i", 0.2068, 0.8163, 0.1988], ["H", "2i", 0.2574, 0.9807, 0.4626], ["H", "2i", 0.2497, 0.4194, 0.6172], ["H", "2i", 0.3184, 0.219, 0.6372], ["H", "2i", 0.3645, 0.6053, 0.0893], ["H", "2i", 0.4056, 0.1763, 0.9705], ["H", "2i", 0.4655, 0.0305, 0.8895], ["Mn", "1a", 0, 0, 0], ["C", "2i", 0.0441, 0.541, 0.7429], ["C", "2i", 0.0614, 0.9388, 0.4785], ["C", "2i", 0.1268, 0.4661, 0.1726], ["C", "2i", 0.1269, 0.1749, 0.6551], ["C", "2i", 0.1157, 0.4208, 0.6831], ["C", "2i", 0.1467, 0.7132, 0.2136], ["C", "2i", 0.1813, 0.3314, 0.0928], ["C", "2i", 0.2299, 0.5968, 0.1544], ["C", "2i", 0.3846, 0.1576, 0.2972], ["O", "2i", -0.0039, 0.2158, 0.0659], ["O", "2i", 0.3261, 0.0724, 0.9145], ["O", "2i", 0.3928, 0.3448, 0.056], ["S", "2i", 0.5006, 0.6938, 0.5713]], "relaxed_in": "r²SCAN+rVV10", "starting_structure": "a measured one from the Crystallography Open Database"}, "ground_state": {"method": "r²SCAN+rVV10", "program": "dft", "energy_above_hull_meV_per_atom": 191, "magnetic_order": "ferromagnetic", "kind_of_order_is_decided_in_this_method": false}, "notes_on_the_results": {"notes": ["By Löwdin's projections, Mn's d orbitals hold 5.20 electrons, and dxy + dx²−y² − (dxz + dyz)/2 − dz² is −0.01, with z along the axis of Vzz. These counts move charge from anions to cations, so they compare only between sites with like neighbours, and to about 0.03 electron. A positive imbalance makes Vzz more positive, but uneven p orbitals, which aren't counted, often outweigh it.", "Where the asymmetry is near 1, Vzz's sign and axis say little.", "The remaining notes are on the crystal's structure and ground state.", "Its volume ends 7% smaller than in the measured structure from which it began. The calculation leaves out thermal and zero-point expansion.", "The magnetic order is undecided, since the lowest states are too close to rank with confidence.", "The gap depends on the order: in r²SCAN+rVV10 and on the same k-points, another state, with opposed spins and no net moment, has a gap that is 0.06 eV wider."]}, "run_times": {"this_property": ["r²SCAN+rVV10 single point with electric field gradients (51 atoms, 96 k-points, spin-polarised): 2.5 min on 16 vCPUs (AMD EPYC).", "r²SCAN+rVV10 single point (51 atoms, 96 k-points, spin-polarised): 3.0 min on 16 vCPUs (AMD EPYC).", "Together these used 87 vCPU-minutes."]}}